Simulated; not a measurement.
{"formula": "ZnIn2Te4", "space_group": "I-4", "property": "Seebeck coefficient against doping and temperature", "of": {"carriers": "holes"}, "method": {"name": "Boltzmann equation at a constant relaxation time, on r²SCAN's bands with spin–orbit coupling and without rVV10", "program": "The DFT code and BoltzTraP2 26.3.1"}, "notes": ["BoltzTraP2 interpolated the bands from 213 k-points that symmetry leaves distinct, and misses further points near the edges by about 1 meV.", "Each mass is that of one parabolic band with as many holes and the same conductivity or Seebeck coefficient.", "The values without an axis are for grains of all orientations side by side.", "While one sign of carrier conducts, the coefficient depends on how the relaxation time changes with energy, and not on its length. The second set of values has scattering in proportion to the density of states, which in doped crystals missed measurements by more, nearly always falling short, and sometimes had the wrong sign.", "The highest power factor is sought among the dopings of 10¹⁷ to 10²¹ per cm³ that give the coefficient the carriers' own sign, and leave the Fermi level within 0.5 eV of the gap.", "Doping only moves the Fermi level in the static crystal's bands, which is crude at 10²¹ per cm³. Phonon drag and polarons are left out, and whether the crystal can be so doped or so heated isn't calculated.", "The remaining notes are on the crystal's structure and ground state.", "The gap in r²SCAN+rVV10 is typically 20 to 30% too narrow, by our tests.", "With spin–orbit coupling a gap in r²SCAN+rVV10 is usually too narrow, so it needn't be nearer the real one than the gap without."], "caution": "Some of these results are doubtful; see the notes after them.", "structure": {"cell": {"a": 6.157, "c": 12.335}, "sites": [["Zn", "2a", 0, 0, 0], ["In", "2b", 0, 0, 0.5], ["In", "2c", 0, 0.5, 0.25], ["Te", "8g", 0.2134, 0.2648, 0.8676]], "relaxed_in": "r²SCAN+rVV10", "starting_structure": "a calculated one from the Materials Project"}, "values": {"net_doping_per_cm3": [1e+18, 1e+19, 1e+20, 1e+21], "seebeck_coefficient_microvolt_per_K": {"300 K": [443, 261, 113, 34], "600 K": [565, 370, 189, 67], "900 K": [625, 432, 243, 96]}, "seebeck_coefficient_with_scattering_by_density_of_states_microvolt_per_K": {"300 K": [317, 150, 66, 11], "600 K": [464, 274, 121, 24], "900 K": [525, 344, 167, 38]}, "seebeck_coefficient_by_axis_microvolt_per_K": {"a": {"300 K": [436, 255, 113, 34], "600 K": [563, 368, 189, 67], "900 K": [624, 432, 243, 95]}, "c": {"300 K": [461, 272, 113, 34], "600 K": [569, 373, 189, 67], "900 K": [628, 434, 243, 97]}}, "conductivity_over_relaxation_time_1e18_per_ohm_m_s": {"300 K": [0.053, 0.51, 4.8, 38], "600 K": [0.047, 0.47, 4.5, 37], "900 K": [0.044, 0.44, 4.3, 36]}, "conductivity_over_relaxation_time_by_axis_1e18_per_ohm_m_s": {"a": {"300 K": [0.056, 0.53, 4.8, 39], "600 K": [0.048, 0.48, 4.6, 38], "900 K": [0.045, 0.44, 4.3, 36]}, "c": {"300 K": [0.047, 0.47, 4.7, 37], "600 K": [0.046, 0.46, 4.4, 36], "900 K": [0.043, 0.43, 4.2, 35]}}, "undoped_seebeck_coefficient_microvolt_per_K": {"600 K": -435, "900 K": -230}, "undoped_seebeck_coefficient_with_scattering_by_density_of_states_microvolt_per_K": {"600 K": -844, "900 K": -491}, "undoped_seebeck_coefficient_by_axis_microvolt_per_K": {"a": {"600 K": -494, "900 K": -298}, "c": {"600 K": -270, "900 K": -31}}, "undoped_conductivity_over_relaxation_time_1e18_per_ohm_m_s": {"600 K": 5.3e-05, "900 K": 0.0046}, "undoped_conductivity_over_relaxation_time_by_axis_1e18_per_ohm_m_s": {"a": {"600 K": 5.8e-05, "900 K": 0.0052}, "c": {"600 K": 4.2e-05, "900 K": 0.0035}}, "undoped_carriers_of_each_sign_per_cm3": {"600 K": 340000000000000.0, "900 K": 3.9e+16}, "fermi_level_below_the_valence_band_top_eV": {"300 K": [-0.06, 0.01, 0.11, 0.37], "600 K": [-0.19, -0.07, 0.08, 0.35], "900 K": [-0.35, -0.17, 0.03, 0.34]}, "conductivity_mass_in_electron_masses": {"300 K": [0.53, 0.55, 0.59, 0.74], "600 K": [0.6, 0.6, 0.62, 0.75], "900 K": [0.64, 0.64, 0.66, 0.79]}, "seebeck_mass_in_electron_masses": {"300 K": [0.68, 0.74, 0.9, 1.1], "600 K": [0.87, 0.88, 0.94, 1.1], "900 K": [0.96, 0.96, 0.99, 1.1]}, "highest_power_factor_over_relaxation_time_1e10_W_per_m_K2_s": {"300 K": 6.1, "600 K": 18, "900 K": 34}, "doping_at_that_power_factor_per_cm3": {"300 K": 1e+20, "600 K": 3e+20, "900 K": 6e+20}, "seebeck_coefficient_at_that_power_factor_microvolt_per_K": {"300 K": 115, "600 K": 116, "900 K": 126}, "gap_of_these_bands_eV": 1.13}, "ground_state": {"method": "r²SCAN+rVV10", "program": "dft", "energy_above_hull_meV_per_atom": 0, "magnetic_order": "none"}, "notes_on_the_results": {"notes": ["The bands have a gap of 1.13 eV, against a gap of 1.40 eV without spin–orbit coupling.", "Within 0.3 eV of their top, the valence bands have maxima at Γ (one valley) and at Γ (one valley, 0.06 eV lower).", "The undoped values hang on the gap, and the coefficient above all on the assumption that electrons and holes have the same relaxation time. At 600 and 900 K they hold only for a perfect crystal, since a real one's defects can outnumber so few carriers. At 600 K the coefficient can be tens of μV/K off, since the sums count no state over 18 kT from the Fermi level. At 300 K the gap is too wide for the sums to give them."], "on_the_method": {"known_error": "In our only tests with gaps over 1 eV in r²SCAN, on three oxides and TiCoSb, whose gaps reach 2.2 eV, it fell short of all 14 measured coefficients, typically by a third."}}, "run_times": {"this_property": ["r²SCAN single point, 2 runs (7 atoms): 5 s (36 k-points) and 62 s (200 k-points) on 4 vCPUs.", "r²SCAN single point with band energies, 2 runs (7 atoms, 36 k-points): 14 s (bands at 18 k-points) and 30 s (bands at 62 k-points) on 4 vCPUs.", "r²SCAN+SOC single point with band energies, 4 runs (7 atoms, 36 k-points): from 52 s (bands at 24 k-points) to 2.4 min (bands at 120 k-points) on 4 vCPUs (Intel Xeon), summing to 6.3 min.", "BoltzTraP2, band interpolation and Boltzmann transport (7 atoms, 14 bands, 213 irreducible k-points): 12 s on 4 vCPUs (Intel Xeon).", "BoltzTraP2, band interpolation and search for valleys (7 atoms, 14 bands, 213 irreducible k-points): 11 s on 4 vCPUs (AMD EPYC).", "Together these used 34 vCPU-minutes."]}}